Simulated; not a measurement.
{"formula": "ScHf3Sn2C2", "space_group": "P3m1", "property": "relaxed structure and formation energy", "method": {"name": "r²SCAN", "program": "dft", "known_error": "On alloys and other crystals with few anions or none in our tests, it missed measured formation enthalpies by 0.05 eV per atom and volumes by 1.5% on average. Its competing phases and elements may have used any of our builds. Put on one zero, their energies agreed within 0.13 meV per atom in nine of ten, but about one magnetic run in fifty ended in another state."}, "notes": ["A learned potential took the relaxation's first steps, and DFT finished it. No distortion of lower symmetry was looked for, except any that an order of spins or orbitals brings, so the crystal may be unstable against one.", "The values with spin–orbit coupling rest on a further run, with no atom moved. All the others leave it out.", "The hull is built from a list of measured and predicted phases of these elements, in the same method. Most of those were relaxed by a learned potential and then loosely by DFT, which in a few left the potential's cell as it was.", "In our tests the cohesive energies of 22 transition metals missed by 0.4 eV per atom on average, and a compound carries its elements' errors in proportion.", "The states at the Fermi level are averaged over about 0.1 eV.", "A label such as Hf1 counts that element's sites, in the structure's order.", "Our list of phases has no other structure of this formula, so none was compared.", "r²SCAN puts grey tin, the reference for Sn, about 0.1 eV per atom too far below white tin, the metal (against the real difference in Mehl et al., arXiv:2010.07168). So a metal's formation energy can be about 0.1 eV too high for each Sn atom, as our fit to measured intermetallics also finds, with a wide scatter. That changes its energy above the hull only where elemental Sn is a competing phase."], "values": {"formation_energy_eV_per_atom": -0.839, "energy_above_hull_meV_per_atom": 46, "cohesive_energy_eV_per_atom": 6.45, "band_gap_eV": 0.0, "states_at_fermi_level_per_eV_per_atom": 0.33, "unenhanced_sommerfeld_coefficient_mJ_per_K2_per_mol_of_atoms": 0.77, "density_g_per_cm3": 9.97, "volume_Å3_per_atom": 17.53, "magnetic_order": "none", "formation_energy_with_spin_orbit_eV_per_atom": -0.839, "band_gap_with_spin_orbit_eV": 0.0, "states_at_fermi_level_with_spin_orbit_per_eV_per_atom": 0.33, "dimensions_of_bonding": 3, "is_polar": true, "nearest_neighbours_Å": {"Hf–C": 2.26, "Sc–C": 2.3, "Hf–Sn": 3.07}, "neighbours": {"Sc": "3 C at 2.30 Å, 3 Hf at 3.10 Å, 3 Sn at 3.11 Å and 6 Sc at 3.34 Å", "Hf1 and Hf2": "3 C at 2.28 Å, 3 Sn at 3.08 Å and 9 Hf at 3.10 to 3.34 Å", "Hf3": "3 C at 2.26 Å, 3 Sn at 3.07 Å, 3 Sc at 3.10 Å and 6 Hf at 3.34 Å", "Sn1": "6 Hf (3 at 3.07 and 3 at 3.08 Å) and 6 Sn at 3.34 Å [anticuboctahedron]", "Sn2": "3 Hf at 3.08 Å, 3 Sc at 3.11 Å and 6 Sn at 3.34 Å [anticuboctahedron]", "C1": "6 Hf at 2.28 Å [CHf₆ octahedron, angles 86 to 94°]", "C2": "3 Hf at 2.26 Å and 3 Sc at 2.30 Å [CHf₃Sc₃ octahedron, angles 86 to 96°]"}, "lowest_mixture_of_other_formulas": [{"formula": "Hf3SnC2", "space_group": "P6_3/mmc", "share_of_atoms": 0.75, "formation_energy_eV_per_atom": -0.948, "structure_is_by_analogy": true}, {"formula": "ScSn", "space_group": "I4_1/amd", "share_of_atoms": 0.25, "formation_energy_eV_per_atom": -0.695, "structure_is_by_analogy": true}], "energy_above_that_mixture_meV_per_atom": 46}, "structure": {"cell": {"a": 3.343, "c": 14.49}, "sites": [["Sc", "1a", 0, 0, 0], ["Hf", "1a", 0, 0, 0.3346], ["Hf", "1b", "1/3", "2/3", 0.5022], ["Hf", "1b", "1/3", "2/3", 0.8324], ["Sn", "1a", 0, 0, 0.6676], ["Sn", "1b", "1/3", "2/3", 0.1687], ["C", "1c", "2/3", "1/3", 0.4183], ["C", "1c", "2/3", "1/3", 0.9133]], "relaxed_in": "r²SCAN", "before_relaxation": {"source": "a calculated one from the Open Quantum Materials Database", "space_group": "P3m1", "cell": {"a": 3.35, "c": 14.574}, "sites": [["Sc", "1a", 0, 0, 0], ["Hf", "1a", 0, 0, 0.3334], ["Hf", "1b", "1/3", "2/3", 0.5001], ["Hf", "1b", "1/3", "2/3", 0.8332], ["Sn", "1a", 0, 0, 0.6668], ["Sn", "1b", "1/3", "2/3", 0.1674], ["C", "1c", "2/3", "1/3", 0.4165], ["C", "1c", "2/3", "1/3", 0.9138]]}}, "notes_on_the_results": {"notes": ["Through its 3 C, Sc shares edges with 3 Hf, and corners with 6 Sc (Sc–C–Sc 93°) and 3 Hf. Through their 3 C, Hf1 and Hf2 each share edges with 3 Hf, and corners with 9 Hf (Hf–C–Hf 94 to 180°). Through its 3 C, Hf3 shares edges with 3 Sc, and corners with 3 Sc and 6 Hf (Hf–C–Hf 96°). That count leaves out Sn.", "The formation energy is relative to hcp Sc (ferromagnetic in r²SCAN, unlike the real metal; the moments lower that metal by about 40 meV per Sc atom), hcp Hf, grey Sn and graphite.", "No lower state came from starting with parallel spins."]}, "run_times": {"relaxation_and_ground_state": ["The learned potential PET-MAD, first guess at the structure, which DFT may not use (8 atoms): 12 s on 4 vCPUs (AMD EPYC).", "r²SCAN single point, 5 runs (8 atoms): from 14 s (324 k-points, light settings) to 27 s (900 k-points) on 4 vCPUs (AMD EPYC), summing to 94 s.", "r²SCAN relaxation (8 atoms, 288 k-points, 5 steps): 28 s on 4 vCPUs (AMD EPYC).", "r²SCAN relaxation (8 atoms, 900 k-points, 4 steps): 18 s on 16 vCPUs (AMD EPYC).", "r²SCAN single point with band energies (8 atoms, 432 k-points, bands at 182 k-points): 15 s on 16 vCPUs (AMD EPYC).", "r²SCAN single point with density of states (8 atoms, 162 k-points, 1,296-point k-mesh for the density of states): 21 s on 4 vCPUs (AMD EPYC).", "r²SCAN+SOC single point with density of states (8 atoms, 162 k-points, 1,296-point k-mesh for the density of states): 31 s on 16 vCPUs (AMD EPYC).", "Together these used 27 vCPU-minutes."]}}